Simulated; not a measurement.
{"material": "amorphous Ge₂₃Sb₂₂In₆Se₄₉", "nominal_atomic_percent": {"Ge": 23.0, "In": 6.0, "Sb": 22.0, "Se": 49.0}, "how_its_cells_were_made": "A learned potential (a NEP) cooled 6 melts of about 100 atoms (starting temperature 1200 K) at 0.7 K/ps, under 0.3 GPa, and another, PET-MAD, annealed them. VASP, in r²SCAN+rVV10 without spin, then relaxed each glass's atoms and volume at 0 K. The melts were cooled under a load, which was chosen to bring six trial glasses near their measured densities. So fast a quench leaves more disorder than a real glass has, and the composition may really crystallise or unmix.", "cell": "Number 5 of 6. One cell's values scatter about the glass's.", "atoms_in_the_cell": {"Ge": 23, "In": 6, "Sb": 22, "Se": 49}, "structure": {"method": "A learned potential's quench, last relaxed in r²SCAN+rVV10 by our DFT code.", "cubic_cell_side_angstrom": 14.148, "positions_angstrom": {"Ge": [[7.67, 7.0, 6.22], [0.04, 5.98, 10.76], [10.44, 5.72, 10.48], [9.68, 2.07, 10.83], [1.2, 6.77, 1.38], [3.76, 12.12, 13.73], [14.06, 12.82, 8.45], [4.99, 1.83, 6.91], [5.48, 12.89, 2.82], [9.27, 10.02, 11.52], [6.01, 12.92, 6.63], [13.14, 12.9, 4.41], [9.55, 10.22, 2.29], [7.06, 3.03, 3.16], [12.85, 14.09, 11.38], [10.98, 6.5, 6.72], [3.23, 4.71, 0.2], [1.17, 5.77, 3.8], [4.48, 2.21, 3.23], [6.27, 9.91, 0.92], [9.32, 3.52, 0.08], [6.29, 12.37, 12.25], [9.31, 12.07, 8.57]], "In": [[10.1, 2.88, 7.45], [8.73, 5.89, 1.29], [4.05, 5.54, 6.57], [12.33, 9.27, 9.53], [12.34, 8.33, 13.44], [5.23, 6.75, 3.14]], "Sb": [[10.51, 0.3, 12.7], [2.76, 13.8, 11.03], [11.95, 4.67, 3.65], [2.71, 8.29, 9.18], [1.16, 12.74, 0.24], [5.94, 8.0, 13.16], [9.69, 13.61, 1.78], [0.99, 9.61, 6.27], [0.5, 12.1, 11.64], [4.33, 10.51, 10.32], [4.97, 1.45, 13.95], [14.13, 2.33, 11.45], [2.9, 3.81, 9.67], [1.07, 11.26, 3.82], [2.49, 13.11, 5.55], [11.07, 1.69, 3.31], [1.36, 1.28, 9.13], [1.99, 1.15, 13.35], [3.81, 6.46, 11.07], [10.68, 12.11, 5.52], [6.36, 6.62, 9.91], [12.73, 9.31, 3.02]], "Se": [[11.48, 3.42, 9.81], [6.26, 5.22, 5.19], [12.24, 5.94, 12.42], [6.25, 0.66, 11.9], [14.08, 14.14, 6.29], [11.84, 10.37, 11.94], [10.57, 0.94, 5.72], [8.53, 7.4, 13.32], [0.6, 8.47, 10.8], [13.38, 0.61, 2.88], [6.86, 0.87, 5.73], [1.77, 5.12, 7.73], [12.92, 10.63, 7.34], [8.72, 12.45, 11.05], [2.67, 3.44, 2.12], [7.12, 11.2, 7.71], [5.31, 3.6, 8.52], [7.7, 11.71, 0.21], [0.42, 8.9, 0.62], [4.22, 10.93, 1.74], [9.69, 9.53, 9.01], [11.44, 2.42, 14.07], [4.63, 3.83, 12.69], [3.37, 9.93, 12.64], [7.02, 8.68, 2.85], [13.33, 7.2, 4.53], [10.52, 9.56, 4.58], [5.54, 7.64, 7.68], [8.46, 1.4, 8.92], [8.92, 5.35, 7.75], [4.46, 14.01, 8.12], [0.95, 5.13, 13.72], [11.91, 13.81, 9.22], [9.49, 5.4, 3.8], [12.36, 6.69, 8.88], [6.29, 4.84, 1.6], [8.49, 3.82, 11.96], [3.61, 7.03, 0.85], [10.96, 8.01, 1.49], [3.37, 2.72, 5.41], [7.79, 1.79, 1.04], [4.94, 11.63, 4.93], [8.61, 12.56, 3.91], [6.6, 9.21, 10.84], [3.05, 7.25, 4.63], [2.54, 11.28, 7.54], [3.37, 0.1, 2.75], [11.52, 11.7, 1.51], [12.2, 4.32, 6.22]]}}, "density": {"method": "The volume that VASP's r²SCAN+rVV10 gave after the learned potential's quench.", "known_error": "It was about 4% under the measured density in 32 chalcogenide glasses and films.", "g_per_cm3": 5.22}, "thermal_conductivity": {"method": "Calculated by the harmonic theory of Allen and Feldman, in r²SCAN+rVV10 without spin, by our plane-wave PAW DFT code. That relaxed the cell's atoms again at its volume, to 0.003 eV/Å, and found its force constants by perturbation theory, at 300 eV and Γ. They were interpolated to 4×4×4 wavevectors. The long-ranged forces of the Born charges are left out in this cell, where the filled and empty levels at that k-point, which may be a defect's, lie within 0.5 eV, and the levels there are smeared by 0.05 eV. A mode's diffusivity sums its couplings to the others by the heat flux, and we gave that sum's delta function a Gaussian's standard deviation of 0.38 meV, which is four spacings of the lower half of the modes. The modes have Bose–Einstein statistics, and the structure is frozen at every temperature. Anharmonicity, the long free paths of sound waves, any electrons' heat and a film's interfaces are left out.", "known_error": "It usually reads low, and it failed its check on changes. For about 35 chalcogenide glasses and films at room temperature, it gave a median of about 0.75 of the measured value, and 0.6 to 1.15 for eight in ten. Most bulk selenides read about 0.7, as did Ge₂Sb₂Te₅, the best-measured film, while one laboratory's films and two Te-rich glasses mostly read high. It followed the changes among bulk Ge–Ga–Se glasses, but among like tellurides it did worse than assuming none. Other temperatures are unchecked, and many such glasses soften or crystallise below 600 K.", "at_300_k_w_per_m_k": 0.187, "along_x_y_and_z_at_300_k_w_per_m_k": [0.175, 0.197, 0.189], "by_temperature_w_per_m_k": {"100 K": 0.169, "150 K": 0.179, "200 K": 0.184, "250 K": 0.186, "300 K": 0.187, "400 K": 0.188, "500 K": 0.189, "600 K": 0.189}}, "run_times": ["r²SCAN+rVV10 relaxation, perturbation theory and Allen–Feldman sums in our DFT code (100 atoms): 1,039 s on 16 vCPUs (AMD EPYC)."]}